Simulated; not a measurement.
{"series": "As on B's site in different crystals, at a charge of +2, as a scatterer of heat", "what_changes": "the host, in order of its own conductivity", "about": "These values are gathered from the members' own records, and the series may have further members that aren't given here. A pair of members is compared in the methods that have both. The methods disagree on it if two put it in opposite orders, each by more than any stated margin, and it's otherwise too close to tell if one is within that margin. Signs are counted likewise. A percentage is null where the mean size is within the margin. Agreement between methods doesn't show that they're right.", "quantities": [{"quantity": "the thermal resistivity that 1e20 defects per cm³ add at 300 K, in m K/kW", "methods_and_checks": ["Each value is from VASP's force constants in that method, our T-matrix for one defect, and phono3py's Boltzmann equation, with our own sum over the three lowest branches. HSE06 and PBEsol take part of their force constants from r²SCAN, so the three aren't independent. Scattering by free carriers is left out, and for dopants that give them the measured added resistivity is typically four times r²SCAN's. For other impurities r²SCAN's is typically off by a factor of 1.6, either way. Both missed our pass mark of 1.5. Defects nearly always lower the conductivity, so the tally of signs says little here."], "members": [{"member": "BP", "r²SCAN": 4.11, "HSE06": 3.84, "PBEsol": 4.1}, {"member": "cubic BN", "r²SCAN": 1.84, "HSE06": 1.73, "PBEsol": 1.76}], "agreement": {"all methods": {"on_each_member's_sign": {"agree": 2, "disagree": 0}, "on_each_pair's_order": {"agree": 1, "disagree": 0}}, "HSE06 against r²SCAN": {"on_each_member's_sign": {"agree": 2, "disagree": 0}, "on_each_pair's_order": {"agree": 1, "disagree": 0}, "mean_difference": -0.19, "mean_absolute_difference_as_percent_of_the_mean_size": 6.4, "mean_absolute_difference_in_changes_between_members_as_percent_of_their_mean_size": 7.0}, "PBEsol against r²SCAN": {"on_each_member's_sign": {"agree": 2, "disagree": 0}, "on_each_pair's_order": {"agree": 1, "disagree": 0}, "mean_difference": -0.045, "mean_absolute_difference_as_percent_of_the_mean_size": 1.5, "mean_absolute_difference_in_changes_between_members_as_percent_of_their_mean_size": 3.1}}}, {"quantity": "the fall in the conductivity, as a mean over directions, at 300 K with 1e20 defects per cm³, in per cent", "methods_and_checks": ["Each value is from VASP's force constants in that method, our T-matrix for one defect, and phono3py's Boltzmann equation, with our own sum over the three lowest branches. HSE06 and PBEsol take part of their force constants from r²SCAN, so the three aren't independent. Scattering by free carriers is left out, and for dopants that give them the measured added resistivity is typically four times r²SCAN's. For other impurities r²SCAN's is typically off by a factor of 1.6, either way. Both missed our pass mark of 1.5. Defects nearly always lower the conductivity, so the tally of signs says little here."], "members": [{"member": "BP", "r²SCAN": 65.0, "HSE06": 66.3, "PBEsol": 66.1}, {"member": "cubic BN", "r²SCAN": 59.1, "HSE06": 60.3, "PBEsol": 59.8}], "agreement": {"margin": 1.0, "all methods": {"on_each_member's_sign": {"agree": 2, "disagree": 0}, "on_each_pair's_order": {"agree": 1, "disagree": 0}}, "HSE06 against r²SCAN": {"on_each_member's_sign": {"agree": 2, "disagree": 0}, "on_each_pair's_order": {"agree": 1, "disagree": 0}, "mean_difference": 1.25, "mean_absolute_difference_as_percent_of_the_mean_size": 2.0, "mean_absolute_difference_in_changes_between_members_as_percent_of_their_mean_size": 1.7}, "PBEsol against r²SCAN": {"on_each_member's_sign": {"agree": 2, "disagree": 0}, "on_each_pair's_order": {"agree": 1, "disagree": 0}, "mean_difference": 0.9, "mean_absolute_difference_as_percent_of_the_mean_size": 1.5, "mean_absolute_difference_in_changes_between_members_as_percent_of_their_mean_size": 6.8}}}, {"quantity": "the guest's mean stiffness against being moved alone, as a change in per cent from that of the atom that it replaces", "methods_and_checks": ["Each value is from VASP's force constants in that method, our T-matrix for one defect, and phono3py's Boltzmann equation, with our own sum over the three lowest branches. HSE06 and PBEsol take part of their force constants from r²SCAN, so the three aren't independent. Scattering by free carriers is left out, and for dopants that give them the measured added resistivity is typically four times r²SCAN's. For other impurities r²SCAN's is typically off by a factor of 1.6, either way. Both missed our pass mark of 1.5."], "members": [{"member": "BP", "r²SCAN": 11.0, "HSE06": 11.0, "PBEsol": 7.0}, {"member": "cubic BN", "r²SCAN": 64.0, "HSE06": 59.0, "PBEsol": 55.0}], "agreement": {"margin": 2.0, "all methods": {"on_each_member's_sign": {"agree": 2, "disagree": 0}, "on_each_pair's_order": {"agree": 1, "disagree": 0}}, "HSE06 against r²SCAN": {"on_each_member's_sign": {"agree": 2, "disagree": 0}, "on_each_pair's_order": {"agree": 1, "disagree": 0}, "mean_difference": -2.5, "mean_absolute_difference_as_percent_of_the_mean_size": 6.7, "mean_absolute_difference_in_changes_between_members_as_percent_of_their_mean_size": 9.4}, "PBEsol against r²SCAN": {"on_each_member's_sign": {"agree": 2, "disagree": 0}, "on_each_pair's_order": {"agree": 1, "disagree": 0}, "mean_difference": -6.5, "mean_absolute_difference_as_percent_of_the_mean_size": 17.3, "mean_absolute_difference_in_changes_between_members_as_percent_of_their_mean_size": 9.4}}}]}